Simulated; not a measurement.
{"formula": "Rh5Zn4Al", "space_group": "P4/mmm", "property": "orbital make-up of the electronic states", "method": {"name": "r²SCAN, with Löwdin's projections of the states", "program": "our DFT code", "known_error": "In our tests on 61 crystals, our DFT code and VASP agreed within 0.05 eV on a centre and 1 point on a share nine times in ten, but another choice of orbitals often changes a share by 10 to 60% of itself, and typically moves a centre by 0.1 eV, or by 0.3 for an early metal's d and 0.7 for a metal's p."}, "notes": ["Our DFT code projects the states on free atoms' orbitals, made orthogonal by Löwdin's method, and our own script averages over energy, so counts and shares are approximate.", "A shell's centre is the mean energy of the middle 80% of its filled states, over all its element's atoms, and its marks are the means around their 10% and 90% points. Its count includes its share of the bonds, so a formally empty shell has one too.", "In our tests against measurement (in arXiv:1505.05245 and arXiv:2007.11150), r²SCAN put the d states of Zn and Cd 1.6 to 3.2 eV too high.", "Energies are from the Fermi level, and states are counted down to −12 eV, or −17 for Zn 3d and Al 3p. A shell may have gaps between its marks, so its centre is a mean and needn't be a level. Weight in a distant band can pull a mark far out, and the centre too.", "Densities of states are of both spins, and are converged to about 5%, except beside narrow peaks and in dips. Those at the Fermi level are averaged over about 0.1 eV, so beside a steep edge they take in its tail.", "The rest of the states lies in shells that aren't named, such as most elements' outer s, or in no orbital, as between the atoms. Most metals' empty p shells aren't projected on, so their neighbours' counts and shares take in part of that weight."], "values": {"filled_shells": {"Rh 4d": {"electrons_per_atom": 8.7, "centre_eV": -2.13, "lower_mark_eV": -4.9, "upper_mark_eV": -0.5}, "Zn 3d": {"electrons_per_atom": 10.0, "centre_eV": -6.74, "lower_mark_eV": -7.1, "upper_mark_eV": -5.8}, "Al 3p": {"electrons_per_atom": 2.1, "centre_eV": -3.98, "lower_mark_eV": -7.2, "upper_mark_eV": -1.0}}, "states_at_the_fermi_level_per_eV_per_atom": 0.38, "mean_states_per_eV_per_atom_in_ranges_from_the_fermi_level": {"−1.5 to 0 eV": 1.18, "−0.3 to 0 eV": 0.61, "0 to 0.3 eV": 0.35, "0 to 1.5 eV": 0.23}, "shares_at_the_fermi_level_percent": {"Rh 4d": 74, "Al 3p": 4, "Zn 3d": 2, "the rest": 20}, "states_at_the_fermi_level_per_eV_per_atom_of_its_element": {"Rh 4d": 0.56, "Zn 3d": 0.02, "Al 3p": 0.15}}, "structure": {"cell": {"a": 2.979, "c": 14.939}, "sites": [["Rh", "1a", 0, 0, 0], ["Rh", "2g", 0, 0, 0.2006], ["Rh", "2g", 0, 0, 0.4024], ["Zn", "2h", 0.5, 0.5, 0.1002], ["Zn", "2h", 0.5, 0.5, 0.2992], ["Al", "1d", 0.5, 0.5, 0.5]], "relaxed_in": "r²SCAN", "starting_structure": "a calculated one from the Alexandria database"}, "ground_state": {"method": "r²SCAN", "program": "our DFT code", "energy_above_hull_meV_per_atom": 1, "magnetic_order": "none"}, "notes_on_the_results": {"notes": ["Within 1.5 eV of the Fermi level the density of states, per eV and atom and averaged over about 0.1 eV, is highest (1.51) at −1.00 eV. Within 1.5 eV of the Fermi level it is lowest (0.15) at +1.05 eV."]}, "run_times": {"this_property": ["Our DFT code, r²SCAN single point with density of states (10 atoms, 432 k-points, 2,420-point k-mesh for the density of states): 15 s on 16 vCPUs (AMD EPYC)."]}}